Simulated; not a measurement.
{"formula": "MgCrB4", "space_group": "Immm", "property": "magnetocrystalline anisotropy and orbital moments", "method": {"name": "r²SCAN with spin–orbit coupling, in the projected form, by second variation, summed by tetrahedra", "program": "dft", "known_error": "On 20 ferromagnetic metals in our tests, given their measured structures and orders, it had the measured easy direction for 16 and the anisotropy constant within a factor of two for 10, but another order can reverse its sign. r²SCAN has no unique form for spins that can tilt. On 60 random magnets with small cells, in the DFT code but with smearing, older PAW data and coarser k-meshes, the spin–orbit part in its multicollinear form, which we trust less, differed from the projected form's by a median of 21%, and had the other sign for 6. In the projected form, second variation came within 10% of self-consistent runs for 56 of the 58 of those that had both."}, "notes": ["The anisotropy is for 0 K, and includes the dipolar energy. We haven't tested the orbital moments against measurements.", "The remaining notes are on the crystal's structure and ground state.", "r²SCAN puts the magnetic metals Cr, Fe and Co too low in energy beside many of their compounds, so one that has been made can seem unstable, most of all where that element is among its competing phases.", "r²SCAN can give a metal moments that are too large, or that the real one lacks, and can choose the wrong order."], "caution": "The crystal's structure or ground state is in some doubt; see the notes after the results.", "values": {"anisotropy_constant_MJ_per_m3": 0.23, "anisotropy_energy_meV_per_magnetic_atom": 0.072, "easy_axis": "[4 −3 0]", "hard_axis": "c", "direction_is_clear_of_the_k_point_error": true, "orbital_moments_μB": {"spins along [4 −3 0]": {"Cr": -0.017}, "spins along [1 0.44 0]": {"Cr": -0.017}}}, "structure": {"cell": {"a": 3, "b": 5.21, "c": 6.526}, "sites": [["Mg", "2a", 0, 0, 0], ["Cr", "2c", 0.5, 0.5, 0], ["B", "8l", 0, 0.337, 0.2494]], "relaxed_in": "r²SCAN", "starting_structure": "a calculated one from the Open Quantum Materials Database"}, "ground_state": {"method": "r²SCAN", "program": "dft", "energy_above_hull_meV_per_atom": 29, "magnetic_order": "antiferromagnetic"}, "notes_on_the_results": {"notes": ["In the calculated order, spins are opposed in all of the Cr–Cr pairs at 3.00 Å. The real crystal's pattern can be another.", "Spin–orbit coupling is added to the collinear state by second variation. In r²SCAN the spin moments within atomic spheres are Cr ±2.00 μB.", "The easiest direction is [4 −3 0]. Spins along [1 0.44 0] cost 0.072 meV per magnetic atom more, and along c, the hardest, 0.111. The barrier between the first two is K = 0.226 MJ/m³, to within about 0.003 from the k-points and how they are summed. The order has less symmetry than the crystal, and this is for the domain whose spins are reversed by the shortest step along [1 −1 1] and kept by that along [111].", "In meV per magnetic atom, the energy along [1 0.44 0] less that along [4 −3 0] is made of +0.073 from spin–orbit coupling in second variation with smearing, +0.000 from removing the smearing and −0.001 from the dipolar fields between the atoms (without a sample's shape). Half the change in each element's spin–orbit energy is Mg −0.001, Cr +0.073, B +0.001. That splits what two elements cause together equally between them, and would add up to the first part if second order were exact.", "Orbital moments are means over a site's atoms, projected on orthogonalised (Löwdin) atomic orbitals, in second variation, and positive where parallel to the atom's spin.", "The dipolar part is summed over the spin density of the run without spin–orbit coupling. It leaves out each atom's field on itself, taking an atom to be all the points that lie nearest to it. With touching spheres as the atoms, it would be +0.000 meV per magnetic atom, in place of −0.001.", "In its projected form, r²SCAN sees the spin density only along the direction that is being tested, so a tilt of the spins away from that direction has no exchange field.", "The finest k-mesh has 2,880 points. The directions' energies are summed on it by tetrahedra, which have no smearing but converge more slowly with the k-mesh. The density, the spin and orbital moments and the elements' shares have a Gaussian smearing of 0.1 eV. The PAW data and the cutoff, of 528 eV, are the defaults of the DFT code.", "The remaining notes are on the crystal's structure and ground state.", "The crystal lies 29 meV per atom above another structure of this formula, one from OQMD in space group Pbam.", "A non-collinear magnetic order, of which none was calculated, is likely to be lower."]}, "run_times": {"this_property": ["r²SCAN single point (12 atoms, 360 k-points, spin-polarised): 15 s on 4 vCPUs (Intel Xeon).", "NumPy and SciPy, dipolar sum over the spin density: 3 s on 4 vCPUs (Intel Xeon).", "r²SCAN single point with force-theorem magnetic anisotropy, continued from the converged state (12 atoms, 360 k-points, 2,880-point k-mesh for the non-self-consistent bands, spin-polarised): 4.0 min on 4 vCPUs (Intel Xeon).", "Together these used 17 vCPU-minutes."]}}